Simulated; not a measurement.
{"formula": "Zr4Ge2CN", "space_group": "P-3m1", "property": "relaxed structure and formation energy", "method": {"name": "r²SCAN", "program": "dft", "known_error": "On alloys and other crystals with few anions or none in our tests, it missed measured formation enthalpies by 0.05 eV per atom and volumes by 1.5% on average. Its competing phases and elements may have used any of our builds. Put on one zero, their energies agreed within 0.13 meV per atom in nine of ten, but about one magnetic run in fifty ended in another state."}, "notes": ["A learned potential took the relaxation's first steps, and DFT finished it. No distortion of lower symmetry was looked for, except any that an order of spins or orbitals brings, so the crystal may be unstable against one.", "The hull is built from a list of measured and predicted phases of these elements, in the same method. Most of those were relaxed by a learned potential and then loosely by DFT, which in a few left the potential's cell as it was.", "In our tests the cohesive energies of 22 transition metals missed by 0.4 eV per atom on average, and a compound carries its elements' errors in proportion.", "The states at the Fermi level are averaged over about 0.1 eV.", "A label such as Zr1 counts that element's sites, in the structure's order.", "Our list of phases has no other structure of this formula, so none was compared."], "structure": {"cell": {"a": 3.313, "c": 13.629}, "sites": [["Zr", "2d", "1/3", "2/3", 0.0943], ["Zr", "2d", "1/3", "2/3", 0.4085], ["Ge", "2d", "1/3", "2/3", 0.7482], ["C", "1a", 0, 0, 0], ["N", "1b", 0, 0, 0.5]], "relaxed_in": "r²SCAN", "before_relaxation": {"source": "a calculated one from the Open Quantum Materials Database", "space_group": "P-3m1", "cell": {"a": 3.312, "c": 13.754}, "sites": [["Zr", "2d", "1/3", "2/3", 0.0937], ["Zr", "2d", "1/3", "2/3", 0.4081], ["Ge", "2d", "1/3", "2/3", 0.7488], ["C", "1a", 0, 0, 0], ["N", "1b", 0, 0, 0.5]]}}, "values": {"formation_energy_eV_per_atom": -1.089, "energy_above_hull_meV_per_atom": 115, "cohesive_energy_eV_per_atom": 6.45, "band_gap_eV": 0.0, "states_at_fermi_level_per_eV_per_atom": 0.39, "unenhanced_sommerfeld_coefficient_mJ_per_K2_per_mol_of_atoms": 0.91, "density_g_per_cm3": 6.87, "volume_Å3_per_atom": 16.19, "magnetic_order": "none", "dimensions_of_bonding": 3, "is_polar": false, "nearest_neighbours_Å": {"Zr–N": 2.28, "Zr–C": 2.3, "Zr–Ge": 2.87}, "neighbours": {"Zr1": "3 C at 2.30 Å, 3 Ge at 2.88 Å and 9 Zr (3 at 3.20 and 6 at 3.31 Å)", "Zr2": "3 N at 2.28 Å, 3 Ge at 2.87 Å and 9 Zr (3 at 3.14 and 6 at 3.31 Å)", "Ge": "6 Zr (3 at 2.87 and 3 at 2.88 Å) [distorted trigonal prism]", "C": "6 Zr at 2.30 Å [CZr₆ octahedron]", "N": "6 Zr at 2.28 Å [NZr₆ octahedron, angles 87 to 93°]"}, "shortest_distances_of_other_pairs_Å": {"Ge–Ge": 3.31}, "lowest_mixture_of_other_formulas": [{"formula": "ZrGe", "space_group": "Pnma", "share_of_atoms": 0.5, "formation_energy_eV_per_atom": -0.875, "structure_is_from": "the Materials Project"}, {"formula": "Zr2CN", "space_group": "I4_1/amd", "share_of_atoms": 0.5, "formation_energy_eV_per_atom": -1.534, "structure_is_from": "our own calculations"}], "energy_above_that_mixture_meV_per_atom": 115}, "notes_on_the_results": {"notes": ["Through its 3 C, Zr1 shares edges with 3 Zr, and corners with 9 Zr (Zr–C–Zr 92 to 180°). Through its 3 N, Zr2 shares edges with 3 Zr, and corners with 9 Zr (Zr–N–Zr 93 to 180°). That count leaves out Ge.", "The formation energy is relative to ω-Zr (lower in r²SCAN than its usual form), diamond Ge, graphite and N₂ molecules.", "No lower state came from starting with parallel spins."]}, "run_times": {"relaxation_and_ground_state": ["The learned potential PET-MAD, first guess at the structure, which DFT may not use (8 atoms): 9 s on 4 vCPUs (Intel Xeon).", "r²SCAN single point, 5 runs (8 atoms): from 4 s (324 k-points, light settings) to 9 s (900 k-points) on 4 vCPUs (AMD EPYC), summing to 33 s.", "r²SCAN relaxation, 2 runs (8 atoms): 4 s (900 k-points, 4 steps) and 5 s (363 k-points, 7 steps) on 16 vCPUs (AMD EPYC).", "r²SCAN single point with band energies (8 atoms, 432 k-points, bands at 221 k-points): 3 s on 16 vCPUs (AMD EPYC).", "Together these used 6.0 vCPU-minutes."]}}